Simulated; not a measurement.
{"formula": "Cs2KPdF6", "space_group": "I4/mmm", "property": "a calculation that gave no result", "of": {"calculation": "magnetocrystalline anisotropy", "settings": {"functional": "r2SCAN", "self-consistent": false}}, "method": {"name": "magnetocrystalline anisotropy, for the crystal as relaxed in r²SCAN", "program": "dft"}, "notes": ["The remaining notes are on the crystal's structure and ground state.", "r²SCAN can choose the wrong magnetic order, or give one to a crystal that really has none."], "caution": "The crystal's structure or ground state is in some doubt; see the notes after the results.", "structure": {"cell": {"a": 6.364, "c": 9.437}, "sites": [["Cs", "4d", 0, 0.5, 0.25], ["K", "2a", 0, 0, 0], ["Pd", "2b", 0, 0, 0.5], ["F", "4e", 0, 0, 0.2684], ["F", "8h", 0.2816, 0.2816, 0]], "relaxed_in": "r²SCAN", "starting_structure": "a calculated one from the Materials Project"}, "ground_state": {"method": "r²SCAN", "program": "dft", "energy_above_hull_meV_per_atom": 0, "magnetic_order": "antiferromagnetic"}, "notes_on_the_results": {"notes": ["The anisotropy is not settled, since second variation couldn't be solved, and self-consistent runs alone aren't made for an order of so low a symmetry. The finest k-mesh has 24 points, with a smearing of 0.05 eV.", "The remaining notes are on the crystal's structure and ground state.", "Learned potentials relaxed some other structures of this formula and put them higher, and DFT didn't calculate them, so one may still be lower.", "Without a U, the gap in r²SCAN of a compound with moments on an open d shell can be several times too narrow."]}, "run_times": {"this_calculation": ["r²SCAN single point with force-theorem magnetic anisotropy, stopped by an error (20 atoms, 24 k-points, spin-polarised): 25 s on 16 vCPUs (Intel Xeon).", "r²SCAN single point (20 atoms, 24 k-points, spin-polarised): 31 s on 4 vCPUs (Intel Xeon).", "pymatgen, Ewald sums of magnetic dipoles: 1 s on 4 vCPUs (AMD EPYC).", "Together these used 8.8 vCPU-minutes."]}}